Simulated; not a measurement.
{"formula": "Sr2Sb", "space_group": "I4/mmm", "property": "Seebeck coefficient against doping and temperature", "of": {"carriers": "electrons"}, "method": {"name": "Boltzmann equation at a constant relaxation time, on HSE06's bands with spin–orbit coupling, as our own script fitted them to its levels and r²SCAN's", "program": "The DFT code and BoltzTraP2 26.3.1", "known_error": "In our tests on five undoped semimetals at 300 K, it had the wrong sign in two, and missed the measured coefficients by 8 to 79 μV/K, while it gave another, Fe₂VAl, a false gap of about 1 eV. In later tests with the DFT code on ScAs and WSi₂, whose bands overlap by over 1 eV, it had the right signs, and missed their small coefficients by up to 7 μV/K. Our only test on a doped crystal whose bands overlap by over 0.1 eV in r²SCAN was Cu₃SbSe₄, which is really a semiconductor, and there it missed measured coefficients by up to 370 μV/K."}, "notes": ["BoltzTraP2 interpolated the bands from 234 k-points that symmetry leaves distinct, and misses further points near the edges by about 1 meV.", "Each mass is that of one parabolic band with as many electrons and the same conductivity or Seebeck coefficient. Those are of the electrons alone, and count the undoped crystal's own among them.", "The values without an axis are for grains of all orientations side by side.", "While one sign of carrier conducts, the coefficient depends on how the relaxation time changes with energy, and not on its length. The second set of values has scattering in proportion to the density of states, which in doped crystals missed measurements by more, nearly always falling short, and sometimes had the wrong sign. Among undoped semimetals it had the measured sign in CoSi, NbP, NbAs, TaAs and ScAs, but on r²SCAN's bands not in Fe₂VAl.", "Doping only moves the Fermi level in the static crystal's bands, which is crude at 10²¹ per cm³. Phonon drag and polarons are left out, and whether the crystal can be so doped or so heated isn't calculated."], "caution": "Some of these results are doubtful; see the notes after them.", "structure": {"cell": {"a": 5.008, "c": 17.744}, "sites": [["Sr", "4c", 0, 0.5, 0], ["Sr", "4e", 0, 0, 0.1779], ["Sb", "4e", 0, 0, 0.3652]], "relaxed_in": "r²SCAN+rVV10", "starting_structure": "a calculated one from the Materials Project"}, "values": {"net_doping_per_cm3": [1e+18, 1e+19, 1e+20, 1e+21], "seebeck_coefficient_microvolt_per_K": {"300 K": [4, 2, -22, -31], "600 K": [-6, -8, -19, -58], "900 K": [-22, -23, -32, -74]}, "seebeck_coefficient_with_scattering_by_density_of_states_microvolt_per_K": {"300 K": [-28, -31, -58, -15], "600 K": [-54, -56, -68, -37], "900 K": [-57, -58, -64, -48]}, "seebeck_coefficient_by_axis_microvolt_per_K": {"a": {"300 K": [1, -1, -25, -28], "600 K": [-10, -11, -23, -54], "900 K": [-23, -24, -32, -69]}, "c": {"300 K": [47, 46, 40, -92], "600 K": [55, 54, 47, -138], "900 K": [-3, -4, -18, -153]}}, "conductivity_over_relaxation_time_1e18_per_ohm_m_s": {"300 K": [12, 12, 13, 33], "600 K": [17, 17, 18, 35], "900 K": [21, 21, 22, 37]}, "conductivity_over_relaxation_time_by_axis_1e18_per_ohm_m_s": {"a": {"300 K": [17, 17, 18, 47], "600 K": [25, 25, 25, 50], "900 K": [30, 30, 31, 53]}, "c": {"300 K": [2.3, 2.3, 2.1, 3.5], "600 K": [2.7, 2.6, 2.5, 4.8], "900 K": [3.2, 3.2, 3.2, 6.6]}}, "undoped_seebeck_coefficient_microvolt_per_K": {"300 K": 5, "600 K": -6, "900 K": -22}, "undoped_seebeck_coefficient_with_scattering_by_density_of_states_microvolt_per_K": {"300 K": -28, "600 K": -54, "900 K": -57}, "undoped_seebeck_coefficient_by_axis_microvolt_per_K": {"a": {"300 K": 2, "600 K": -10, "900 K": -23}, "c": {"300 K": 47, "600 K": 55, "900 K": -3}}, "undoped_conductivity_over_relaxation_time_1e18_per_ohm_m_s": {"300 K": 12, "600 K": 17, "900 K": 21}, "undoped_conductivity_over_relaxation_time_by_axis_1e18_per_ohm_m_s": {"a": {"300 K": 17, "600 K": 25, "900 K": 30}, "c": {"300 K": 2.3, "600 K": 2.7, "900 K": 3.2}}, "undoped_carriers_of_each_sign_per_cm3": {"300 K": 1.3e+20, "600 K": 2.3e+20, "900 K": 3.2e+20}, "fermi_level_above_the_conduction_band_bottom_eV": {"300 K": [0.03, 0.04, 0.05, 0.25], "600 K": [0.04, 0.04, 0.06, 0.25], "900 K": [0.05, 0.05, 0.06, 0.25]}, "conductivity_mass_in_electron_masses": {"300 K": [0.56, 0.57, 0.59, 0.86], "600 K": [0.69, 0.69, 0.71, 0.82], "900 K": [0.75, 0.75, 0.76, 0.8]}, "seebeck_mass_in_electron_masses": {"300 K": [1.6, 1.6, 1.5, 1.0], "600 K": [1.2, 1.2, 1.2, 1.0], "900 K": [1.1, 1.1, 1.1, 1.0]}, "highest_power_factor_over_relaxation_time_1e10_W_per_m_K2_s": {"300 K": 3.4, "600 K": 12, "900 K": 20}, "doping_at_that_power_factor_per_cm3": {"300 K": 3e+20, "600 K": 1e+21, "900 K": 1e+21}, "seebeck_coefficient_at_that_power_factor_microvolt_per_K": {"300 K": -45, "600 K": -58, "900 K": -74}, "overlap_of_these_bands_eV": 0.05}, "ground_state": {"method": "r²SCAN+rVV10", "program": "dft", "energy_above_hull_meV_per_atom": 30, "magnetic_order": "none"}, "notes_on_the_results": {"notes": ["The bands are r²SCAN's, corrected by a fit to HSE06's own levels at 72 k-points. Near the edges the fit misses a point that is left out of it by about 26 meV, on average.", "The bands have an overlap of 0.05 eV, against an overlap of 0.10 eV in r²SCAN with spin–orbit coupling. A narrow gap or an overlap can change much with the method, and these results with it.", "Within 0.3 eV of their bottom, the conduction bands have minima at a point near k = (0.45, 0.44, 0.01) (4 valleys) and at the zone-boundary point k = (0, 0, 1) (one valley, 0.27 eV higher). Here k is in the reciprocal axes of the conventional cell. Near the conduction band's bottom the fit misses one of HSE06's own levels by 112 meV, so a valley there may be only the fit's, and the electrons' masses and coefficients may be well off. Valleys with a barrier of under 15 meV between them count as one.", "If the real crystal has a gap, even HSE06 may leave it too narrow or closed, since the structure was relaxed without one, which can move the bonds that set it.", "The undoped crystal's own electrons and holes change the coefficient by 10 μV/K or more up to 10²⁰ per cm³ at 300 K, up to 10²⁰ at 600 K and up to 10²¹ at 900 K, and the second set's often at heavier doping and lower temperature too. Those values, of which some even have their sign reversed, hang on the overlap, and on giving electrons and holes the same relaxation time.", "The undoped values hang on the overlap, and the coefficient above all on the assumption that electrons and holes have the same relaxation time. At 300 K the two sets disagree even in its sign, so the bands alone don't settle it.", "The highest power factor is sought among the dopings of 10¹⁷ to 10²¹ per cm³ that give the coefficient the carriers' own sign, and leave the Fermi level within 0.5 eV of the overlap. At 600 and 900 K it is still rising at one of those limits. At 300, 600 and 900 K its coefficient is under 100 μV/K in size, so the carriers' own conduction of heat would leave a poor thermoelectric."]}, "run_times": {"this_property": ["r²SCAN single point, 2 runs (6 atoms): 7 s (75 k-points) and 12 s (392 k-points) on 4 vCPUs (AMD EPYC).", "r²SCAN single point with band energies, 3 runs (6 atoms, 243 k-points): from 12 s (bands at 30 k-points) to 24 s (bands at 129 k-points) on 4 vCPUs (AMD EPYC), summing to 50 s.", "r²SCAN single point with band energies (6 atoms, 243 k-points, bands at 282 k-points): 13 s on 16 vCPUs (AMD EPYC).", "r²SCAN+SOC single point with band energies, 7 runs (6 atoms, 243 k-points): from 12 s (bands at 8 k-points) to 33 s (bands at 135 k-points) on 16 vCPUs (AMD EPYC), summing to 2.6 min.", "Gaussian-process model of a hybrid's correction to the bands, 5 runs: 1 to 2 s each on 4 vCPUs (AMD EPYC), summing to 7 s.", "HSE06+SOC single point with band energies, 4 runs (6 atoms, 32 k-points, light settings): from 95 s to 1.8 min (both of those: bands at 15 k-points) on 16 vCPUs (AMD EPYC), summing to 6.9 min.", "BoltzTraP2, band interpolation and Boltzmann transport (6 atoms, 5 bands, 234 irreducible k-points): 8 s on 4 vCPUs (AMD EPYC).", "BoltzTraP2, band interpolation and search for valleys (6 atoms, 5 bands, 234 irreducible k-points): 7 s on 4 vCPUs (AMD EPYC).", "Together these used 2.7 vCPU-hours."]}}